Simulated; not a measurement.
{"formula": "Sr2CoPdN", "space_group": "P4/mmm", "property": "magnetic ground state among collinear orders", "method": {"name": "r²SCAN", "program": "dft", "known_error": "On metals of V to Ni other than oxides and halides in our tests, it told rightly whether a magnet has a net moment or is an antiferromagnet in 82 of 96, made strong magnets' net moments 14% too large on average, and gave moments to 13 of 22 that have no magnetic order. Its competing phases and elements may have used any of our builds. Put on one zero, their energies agreed within 0.13 meV per atom in nine of ten, but about one magnetic run in fifty ended in another state."}, "notes": ["The moments are spins alone, and a site's is that within a sphere whose radius is about 0.4 of its atom's shortest bond.", "Plain r²SCAN's moments in the antiferromagnetic metals that we tested were about right where the measured ones are large, but 1 to 2 μB too high where those are about 2 μB or less. Plain r²SCAN also gives moments, small or large, to many metals that have no magnetic order."], "caution": "Some of these results are doubtful; see the notes after them.", "values": {"magnetic_order": "antiferromagnetic", "kind_of_order_is_decided_in_this_method": true, "net_moment_μB_per_formula_unit": 0.0, "site_moments_μB": {"Co": [1.4, -1.4]}, "list_of_orders": [{"order": "the ground state's order (spins opposed in all of the Co–Co pairs at 3.56 Å and half at 5.36 Å)", "energy_meV_per_magnetic_atom": -340}, {"order": "spins opposed in all of the Co–Co pairs at 3.56 Å and none at 5.36 Å", "energy_meV_per_magnetic_atom": -328}, {"order": "spins opposed in all of the Co–Co pairs at 3.56 Å and all at 5.36 Å", "energy_meV_per_magnetic_atom": -324}, {"order": "spins opposed in half of the Co–Co pairs at 3.56 Å and none at 5.36 Å", "energy_meV_per_magnetic_atom": -149}, {"order": "parallel spins (0.2 μB on Co)", "energy_meV_per_magnetic_atom": 0}]}, "structure": {"cell": {"a": 5.36, "c": 3.562}, "sites": [["Sr", "2e", 0, 0.5, 0.5], ["Co", "1a", 0, 0, 0], ["Pd", "1c", 0.5, 0.5, 0], ["N", "1b", 0, 0, 0.5]], "relaxed_in": "r²SCAN", "starting_structure": "a calculated one from the Alexandria database"}, "ground_state": {"method": "r²SCAN", "program": "dft", "energy_above_hull_meV_per_atom": 39}, "notes_on_the_results": {"notes": ["By their coarse meshes of k-points, the list's energies can be several meV off.", "Spins are opposed in all of the Co–Co pairs at 3.56 Å. The spins form alternating (101) layers, 3.0 Å apart. The pairs that N bridges at over 140° are Co–N–Co at 3.56 Å (180°), all opposed.", "This is the lowest state found from 17 collinear starts. The list's distances and energies, per Co, are from rougher runs with fewer k-points, on one structure close to the final one. With the two compared states relaxed and with the full k-points, this state lies 302 meV per Co below the state without moments. The list leaves out further states, from +2.5 up.", "The ground state's bands, in r²SCAN, touch or overlap only slightly, and that functional can close a real gap."]}}